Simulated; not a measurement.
{"formula": "Tl2InNpI6", "space_group": "R3", "property": "electric field gradients and quadrupole couplings", "method": {"name": "r²SCAN+U (U = 1 eV on Np)", "program": "dft", "known_error": "In our tests on 74 crystals, none a known magnet or with a U, 83 quadrupole couplings lay typically 10% from the measured ones, but small ones can be far off, and in four salts with nearly degenerate d orbitals Fe's Mössbauer splittings were mostly 1.6 to 3 times too large."}, "notes": ["The gradients are for atoms at rest. Vzz is the tensor's principal value of largest size. A coupling is the size of eQVzz/h, for the isotope's tabulated quadrupole moment Q (Stone, IAEA, INDC(NDS)-0833, 2021). A site's number counts its element's sites in the structure's order.", "Spin–orbit coupling is left out, which can move the gradients at and beside Tl, In, Np and I. In our tests it moved some heavy elements' by next to nothing, and Bi's in Bi₂Se₃ by over half.", "We haven't compared a gradient at Tl1 and Tl2 with measurement, so the known error doesn't cover it.", "The gradients are those of the magnetic state, whose order, uneven filling of the orbitals or slight distortion can give a site a gradient or an asymmetry that the structure's symmetry forbids. Where it makes a site's atoms differ, the largest is given. An NQR line leaves out the hyperfine field of that order, which would split it.", "The remaining notes are on the crystal's structure and ground state.", "The ground state's moments on neptunium are the spins alone, without the orbital moments that spin–orbit coupling brings. The real moments on neptunium, and their order, may be quite different, or they may vanish.", "r²SCAN+U can choose the wrong magnetic order, or give one to a crystal that really has none."], "caution": "Some of these results are doubtful; see the notes after them.", "structure": {"cell": {"a": 8.619, "c": 22.488}, "sites": [["Tl", "3a", 0, 0, 0], ["Tl", "3a", 0, 0, 0.4879], ["In", "3a", 0, 0, 0.1954], ["Np", "3a", 0, 0, 0.6875], ["I", "9b", 0.0123, 0.3903, 0.4317], ["I", "9b", 0.053, 0.6797, 0.267]], "relaxed_in": "r²SCAN+U (U = 1 eV on Np)", "starting_structure": "a calculated one from the Alexandria database"}, "values": {"sites": {"Tl1": {"Vzz_1e21_V_per_m2": 2.14, "asymmetry": 0.0}, "Tl2": {"Vzz_1e21_V_per_m2": 1.02, "asymmetry": 0.0}, "In": {"Vzz_1e21_V_per_m2": 0.83, "asymmetry": 0.0, "isotope": "115In", "quadrupole_coupling_size_MHz": 15.4, "highest_NQR_line_MHz": 2.57}, "Np": {"Vzz_1e21_V_per_m2": null}, "I1": {"Vzz_1e21_V_per_m2": 11.9, "asymmetry": 0.85, "Vzz_axis": "towards a neighbouring Np", "isotope": "127I", "quadrupole_coupling_size_MHz": 198, "highest_NQR_line_MHz": 53.6}, "I2": {"Vzz_1e21_V_per_m2": -11.4, "asymmetry": 0.82, "Vzz_axis": "at 75° to its shortest bond (to Np)", "isotope": "127I", "quadrupole_coupling_size_MHz": 190, "highest_NQR_line_MHz": 51.7}}}, "ground_state": {"method": "r²SCAN+U", "program": "dft", "energy_above_hull_meV_per_atom": 23, "magnetic_order": "ferromagnetic", "kind_of_order_is_decided_in_this_method": false}, "notes_on_the_results": {"notes": ["In 10²¹ V/m², Vzz comes out as −4.84 (asymmetry 0.00) at Np. That isn't given as a value, since the f shell may be partly filled, and this calculation can't be relied on for which of its orbitals are filled.", "By Löwdin's projections, I1's p orbital along the axis of Vzz holds 1.69 electrons, and the two across it 1.80 each on average; I2's p orbital along the axis of Vzz holds 1.83 electrons, and the two across it 1.72 each on average. These counts move charge from anions to cations, so they compare only between sites with like neighbours, and to about 0.03 electron. In our tests an imbalance of under 0.2 electron followed the gradient poorly.", "Where the asymmetry is near 1, Vzz's sign and axis say little.", "The remaining notes are on the crystal's structure and ground state.", "The magnetic order is undecided, since the lowest states are too close to rank with confidence. The spins lie 8.6 Å or more apart and hardly couple, so they would be paramagnetic at all but the lowest temperatures.", "The gap depends on the order: in r²SCAN+U and on the same k-points, another state, with opposed spins and no net moment, has a gap that is 0.11 eV wider.", "The electrons with a U may settle in several states, and this is the lowest that a search found in this cell."]}, "run_times": {"this_property": ["r²SCAN+U single point with electric field gradients (10 atoms, 128 k-points, spin-polarised): 89 s on 16 vCPUs (Intel Xeon).", "r²SCAN+U single point (10 atoms, 128 k-points, spin-polarised): 79 s on 16 vCPUs (Intel Xeon).", "Together these used 45 vCPU-minutes."]}}